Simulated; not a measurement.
{"formula": "V2Ru5GaB2", "space_group": "P4/mbm", "property": "Mössbauer parameters", "of": {"nucleus": "99Ru"}, "method": {"name": "r²SCAN", "program": "dft", "known_error": "In our tests its isomer shifts missed 11 measured ones by 0.06 mm/s on average, of a range of 1.9."}, "notes": ["The parameters are for atoms at rest. Velocities are for the γ ray of 89.4 keV. The coupling is eQVzz, for the excited level's tabulated quadrupole moment Q of +231 mb (Stone, IAEA, INDC(NDS)-0833, 2021). A site's number counts its element's sites in the structure's order.", "The hyperfine field rests on the calculated magnetic order, leaves out its orbital and dipolar parts, which can be as large, and isn't given as a value. In our tests on two oxides, with parallel spins, it was 0.9 and 2.9 times the measured one.", "The isomer shift is against Ru metal, from the density at the nucleus by a straight line that is fitted to the measured shifts of 11 sites. Four of those are complex ions, which we calculated in salts of our own choice. We haven't compared this nucleus's calculated couplings with measured ones.", "The gradients are those of the magnetic state, whose order, uneven filling of the orbitals or slight distortion can give a site a gradient or an asymmetry that the structure's symmetry forbids.", "Where the asymmetry is near 1, the signs and Vzz's axis say little.", "A range runs over a site's atoms, which the magnetic state makes differ.", "The remaining notes are on the crystal's structure and ground state.", "r²SCAN can give a metal moments that are too large, or that the real one lacks, and can choose the wrong order."], "caution": "The crystal's structure or ground state is in some doubt; see the notes after the results.", "values": {"sites": {"Ru1": {"isomer_shift_mm_per_s": -0.08, "quadrupole_coupling_mm_per_s": -0.32, "Vzz_1e21_V_per_m2": -4.08, "asymmetry": 0.16, "Vzz_axis": "at right angles to c", "contact_hyperfine_field_T": null}, "Ru2": {"isomer_shift_mm_per_s": -0.23, "quadrupole_coupling_mm_per_s": 0.21, "Vzz_1e21_V_per_m2": 2.68, "asymmetry": {"from": 0.79, "to": 0.82}, "Vzz_axis": "at right angles to c", "contact_hyperfine_field_T": null}}, "mean_isomer_shift_mm_per_s": -0.2}, "structure": {"cell": {"a": 9.11, "c": 2.916}, "sites": [["V", "4g", 0.176, 0.676, 0], ["Ru", "2c", 0, 0.5, 0.5], ["Ru", "8j", 0.073, 0.2132, 0.5], ["Ga", "2a", 0, 0, 0], ["B", "4g", 0.374, 0.874, 0]], "relaxed_in": "r²SCAN", "starting_structure": "a calculated one from the Alexandria database"}, "ground_state": {"method": "r²SCAN", "program": "dft", "energy_above_hull_meV_per_atom": 65, "magnetic_order": "antiferromagnetic", "kind_of_order_is_decided_in_this_method": false}, "notes_on_the_results": {"notes": ["At Ru1 the calculation gives a contact hyperfine field of zero.", "At Ru2, a coarser mesh of k-points changes the quadrupole coupling by 0.04 mm/s.", "At Ru2 the calculation gives a contact hyperfine field of size 0.1 to 2.0 T.", "By Löwdin's projections, Ru1's d orbitals hold 7.24 electrons, and dxy + dx²−y² − (dxz + dyz)/2 − dz² is +0.15, with z along the axis of Vzz; Ru2's d orbitals hold 7.33 electrons, and dxy + dx²−y² − (dxz + dyz)/2 − dz² is −0.07, with z along the axis of Vzz. These counts move charge from anions to cations, so they compare only between sites with like neighbours, and to about 0.03 electron. A positive imbalance makes Vzz more positive, but uneven p orbitals, which aren't counted, often outweigh it.", "The remaining notes are on the crystal's structure and ground state.", "The magnetic order is undecided, since the lowest states are too close to rank with confidence."]}, "run_times": {"this_property": ["r²SCAN single point with electric field gradients, 2 runs (40 atoms, spin-polarised): 59 s (112 k-points) and 83 s (198 k-points) on 16 vCPUs (Intel Xeon).", "r²SCAN single point (40 atoms, 176 k-points, spin-polarised): 2.1 min on 16 vCPUs (Intel Xeon).", "Together these used 72 vCPU-minutes."]}}